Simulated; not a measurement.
{"formula": "Rb3Sr2PuO6", "space_group": "C2/m", "property": "magnetic ground state among collinear orders", "method": {"name": "r²SCAN", "program": "dft", "known_error": "On compounds of Ce, Yb and the actinides in our tests, it told rightly whether a magnet has a net moment or is an antiferromagnet in 29 of 41, and gave moments to 30 of 43 that have no magnetic order."}, "notes": ["The moments are spins alone, and a site's is that within a sphere whose radius is about 0.4 of its atom's shortest bond.", "A partly filled 5f shell has several states in r²SCAN, and a calculation can end in one that is up to 0.1 eV per atom above the lowest, with another gap and another ranking of the magnetic orders.", "The moments on plutonium are the spins alone, without the orbital moment, which opposes the spin and is usually as large or larger. The real moments on plutonium, and their order, may be quite different, or they may vanish.", "The fillings of the 5f orbitals in these states weren't compared, so some of the difference between them may not be a coupling of the spins.", "r²SCAN puts the filled 5f levels of plutonium too high and the empty ones too low, so the real gap may be much wider than r²SCAN's, as it was by 1.5 to 2 eV in our tests of three dioxides."], "caution": "Some of these results are doubtful; see the notes after them.", "structure": {"cell": {"a": 6.308, "b": 10.909, "c": 6.812, "beta": 107.96}, "sites": [["Rb", "2a", 0, 0, 0], ["Rb", "4g", 0, 0.3309, 0], ["Sr", "4h", 0, 0.1665, 0.5], ["Pu", "2d", 0, 0.5, 0.5], ["O", "4i", 0.272, 0, 0.684], ["O", "8j", 0.2057, 0.3552, 0.6823]], "relaxed_in": "r²SCAN", "starting_structure": "a calculated one from the Alexandria database"}, "values": {"magnetic_order": "antiferromagnetic", "kind_of_order_is_decided_in_this_method": true, "net_moment_μB_per_formula_unit": 0.0, "site_moments_μB": {"Pu": [2.79, -2.79]}, "list_of_orders": [{"order": "the ground state's order (spins opposed in 2/3 of the Pu–Pu pairs at 6.30 Å and all at 6.81 Å)", "energy_meV_per_magnetic_atom": -81}, {"order": "parallel spins", "energy_meV_per_magnetic_atom": 0}, {"order": "spins opposed in none of the Pu–Pu pairs at 6.30 Å and all at 6.81 Å", "energy_meV_per_magnetic_atom": 0.1}, {"order": "spins opposed in 2/3 of the Pu–Pu pairs at 6.30 Å and none at 6.81 Å", "energy_meV_per_magnetic_atom": 0.2}]}, "ground_state": {"method": "r²SCAN", "program": "dft", "energy_above_hull_meV_per_atom": 0}, "notes_on_the_results": {"notes": ["By their coarse meshes of k-points, the list's energies can be several meV off.", "Spins are opposed in 2/3 of the Pu–Pu pairs at 6.30 Å and in all at 6.81 Å. The spins form alternating (1 1 −1) layers, 4.8 Å apart. With its spins parallel, the net moment is 3.00 μB per formula unit, which counts the spin outside the spheres too.", "This is the lowest state found from seven collinear starts. The list's distances and energies, per Pu, are from rougher runs with fewer k-points, on the structure relaxed from parallel spins. With the full k-points, and relaxed only where that promised a gain, this state lies 81 meV per Pu below parallel spins. Relaxing this order promised next to no gain, so its structure is the one to which the parallel start relaxed. The list leaves out further states, from +0.2 up.", "Its bands and formation energy have no values with spin–orbit coupling, since the further runs for that didn't find the crystal's gap again, even without the coupling.", "The sizes of their spin moments in μB with the coupling, and in brackets without it, are: Pu 2.60 (2.87)."]}}